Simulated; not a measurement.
{"material": "amorphous Si₃₅Al₂₆Ca₂₃B₁₆ oxide", "family": "silicate glasses and oxynitrides", "design": {"base": "Si", "second": "Ca", "second_percent": 23, "third": "B", "third_percent": 16, "fourth": "Al", "fourth_percent": 26, "nitrogen": 0}, "nominal_atomic_percent": {"Al": 10.16, "B": 6.25, "Ca": 8.98, "O": 60.94, "Si": 13.67}, "method": "One cell of this glass, which learned potentials quenched from the melt and DFT then relaxed. One cell's values scatter about the glass's. Springs kept the hot anions from pairing. So fast a quench leaves more disorder than a real glass has, and the composition may really crystallise or unmix. VASP then calculated the cells in r²SCAN+rVV10 at one k-point, without spin. A cell counts as relaxed if no force is over 0.15 eV/Å. A learned potential proposes how the ions follow a strain or a field, and directions in which it slides are pinned. That can leave one cell's modulus a fifth too high. The moduli are Voigt's averages, an upper bound. Neighbours are counted within 1.32 times the cation's usual distance to its three nearest anions, and their means are over the cations. The mean bond length averages each kind of bond's median. The formation energy is from the elements' crystals and molecules, whose runs had their own cutoff and k-meshes, with no correction. The electrons' responses are plain r²SCAN's. The spectrum is of independent electrons on a finer mesh, with the empty bands raised by HSE06's shift. Tauc's line is fitted where α is 30,000 to 200,000 per cm, and no gap is given where it ends well below the cells' lowest transitions. The index is at 633 nm, from ε∞ in a finite field, with that spectrum's dispersion.", "check_against_measurements": {"summary": "Against measurements on dense films and bulk glasses of oxides and oxynitrides, this method's mean error, and its root-mean-square error in a change, were: density 1% low and 5% (45 cases); Young's modulus 18% low and 21% (29 cases); index 1% high and 3% (34 cases); dielectric constant κ 3% low and 37% (76 cases); Tauc gap 13% low and 23% (31 cases, and 1 with no value). Over amorphous materials of all sorts, they were 1% high and 2% for 50 bond lengths, and 1% high and 13% for 53 coordination numbers. No formation energy or thermal conductivity was compared.", "properties": {"density": {"bar": "met", "least_change_taken_as_resolved": "12%"}, "Young's modulus": {"bar": "missed, with an error in a change of 21% (23% among films), against a bar of 11% and 64% for predicting no change", "least_change_taken_as_resolved": "26%"}, "refractive index": {"bar": "missed, with an error in a change of 4.1% among films, against a bar of 3.5% and 19% for predicting no change", "least_change_taken_as_resolved": "7%"}, "dielectric constant κ": {"bar": "missed, with an error in a change of 37% (45% among films), against a bar of 15% and 90% for predicting no change", "least_change_taken_as_resolved": "57%"}, "Tauc gap": {"bar": "missed, with an error in a change of 23%, against a bar of 9% and 39% for predicting no change", "least_change_taken_as_resolved": "26%"}, "mean bond length": {"bar": "missed, with an error in a change of 2.7% among films, against a bar of 2% and 22% for predicting no change", "least_change_taken_as_resolved": "4%"}, "mean coordination number": {"bar": "missed, with an error in a change of 13% (15% among films), against a bar of 10% and 69% for predicting no change", "least_change_taken_as_resolved": "17%"}}}, "atoms_in_the_cell": {"Al": 10, "B": 6, "Ca": 9, "O": 61, "Si": 14}, "density_g_per_cm3": 2.694, "youngs_modulus_gpa": 74.666, "mean_coordination": 4.513, "mean_bond_length_angstrom": 1.892, "formation_energy_ev_per_atom": -3.052, "bulk_modulus_gpa": 61.778, "shear_modulus_gpa": 28.75, "failures": [], "structure_from_the_learned_potential": {"cubic_cell_side_angstrom": 10.84, "positions_angstrom": {"Al": [[7.608, 6.499, 2.11], [4.138, 3.678, 0.628], [4.813, 7.18, 5.862], [1.435, 8.013, 8.935], [6.684, 8.894, 7.643], [10.668, 8.812, 5.206], [9.795, 7.549, 8.462], [8.206, 10.55, 5.967], [2.174, 2.624, 5.515], [3.19, 1.687, 7.794]], "B": [[2.561, 10.331, 2.694], [2.216, 2.1, 10.065], [6.797, 3.984, 3.151], [9.191, 6.405, 6.274], [10.087, 9.335, 10.121], [2.62, 8.877, 4.842]], "Ca": [[0.172, 6.265, 0.34], [10.494, 3.292, 8.014], [6.003, 2.521, 6.355], [0.725, 10.796, 7.302], [7.539, 1.016, 3.116], [8.076, 9.279, 1.09], [7.722, 4.174, 0.202], [3.985, 6.32, 2.534], [10.008, 4.286, 2.989]], "O": [[3.323, 0.299, 6.733], [7.322, 8.933, 5.728], [7.871, 7.909, 3.141], [5.676, 3.105, 10.726], [9.559, 3.457, 10.154], [3.976, 5.699, 5.921], [3.969, 3.95, 2.372], [3.029, 2.455, 0.227], [2.414, 1.065, 9.238], [7.832, 10.324, 7.706], [9.642, 1.262, 8.064], [1.676, 6.656, 1.995], [6.063, 7.089, 7.188], [1.14, 2.969, 9.772], [3.025, 9.855, 3.875], [8.532, 6.414, 7.684], [3.412, 2.243, 4.373], [9.364, 10.809, 2.228], [7.294, 1.475, 9.422], [0.369, 6.598, 8.744], [3.82, 8.663, 5.862], [5.746, 7.239, 4.412], [5.18, 9.66, 7.787], [7.891, 3.294, 2.746], [8.203, 6.46, 5.248], [1.605, 5.074, 6.75], [6.683, 7.257, 0.816], [5.179, 0.516, 10.724], [1.257, 10.715, 2.494], [5.074, 1.585, 2.366], [10.021, 7.597, 6.433], [8.994, 5.701, 1.512], [9.496, 7.995, 10.263], [9.918, 5.09, 6.202], [0.411, 4.091, 1.255], [2.571, 9.014, 8.129], [9.016, 10.384, 10.053], [4.783, 7.431, 9.815], [9.862, 10.274, 5.634], [3.949, 5.378, 0.296], [0.773, 3.487, 4.857], [6.794, 5.785, 9.446], [2.284, 7.217, 10.238], [1.464, 2.02, 6.965], [0.109, 9.673, 0.378], [0.563, 5.868, 4.236], [4.901, 1.914, 8.416], [6.487, 5.215, 2.634], [10.808, 9.164, 8.787], [5.86, 3.352, 4.034], [1.479, 9.186, 5.63], [3.48, 10.443, 1.656], [7.341, 1.021, 5.307], [0.032, 1.513, 0.785], [2.569, 7.552, 4.183], [7.128, 8.387, 9.27], [10.828, 8.223, 3.569], [6.282, 10.259, 1.965], [3.511, 3.318, 6.787], [6.776, 4.399, 7.149], [3.495, 5.441, 8.551]], "Si": [[4.975, 0.185, 1.465], [3.716, 9.659, 7.205], [4.476, 2.756, 3.317], [1.176, 7.163, 3.399], [3.584, 6.359, 9.917], [3.205, 4.911, 7.058], [6.976, 5.8, 7.787], [6.357, 7.262, 10.086], [0.549, 4.947, 5.539], [10.802, 0.036, 1.497], [7.297, 7.684, 4.635], [0.025, 3.008, 0.162], [5.71, 1.725, 9.798], [8.491, 0.497, 8.854]]}}, "structure_relaxed_by_dft": {"cubic_cell_side_angstrom": 10.836, "positions_angstrom": {"Al": [[7.6, 6.5, 2.11], [4.141, 3.682, 0.63], [4.808, 7.184, 5.855], [1.441, 8.005, 8.928], [6.687, 8.901, 7.639], [10.661, 8.812, 5.212], [9.791, 7.532, 8.447], [8.208, 10.558, 5.968], [2.159, 2.618, 5.514], [3.19, 1.691, 7.795]], "B": [[2.558, 10.339, 2.7], [2.217, 2.098, 10.063], [6.784, 3.98, 3.146], [9.183, 6.396, 6.271], [10.081, 9.314, 10.115], [2.623, 8.886, 4.846]], "Ca": [[0.163, 6.249, 0.337], [10.499, 3.291, 8.006], [6.01, 2.51, 6.351], [0.726, 10.795, 7.31], [7.533, 1.016, 3.105], [8.098, 9.261, 1.09], [7.719, 4.162, 0.212], [3.981, 6.298, 2.553], [10.002, 4.281, 2.987]], "O": [[3.319, 0.308, 6.727], [7.334, 8.932, 5.736], [7.874, 7.911, 3.138], [5.673, 3.106, 10.729], [9.559, 3.474, 10.144], [3.984, 5.696, 5.919], [3.971, 3.942, 2.374], [3.03, 2.465, 0.225], [2.408, 1.057, 9.236], [7.824, 10.339, 7.702], [9.648, 1.264, 8.077], [1.665, 6.638, 1.988], [6.062, 7.087, 7.181], [1.145, 2.979, 9.758], [3.016, 9.884, 3.893], [8.527, 6.398, 7.681], [3.394, 2.237, 4.37], [9.358, 10.826, 2.221], [7.301, 1.483, 9.441], [0.379, 6.589, 8.727], [3.818, 8.665, 5.862], [5.743, 7.254, 4.408], [5.187, 9.674, 7.78], [7.878, 3.288, 2.728], [8.194, 6.452, 5.242], [1.611, 5.079, 6.739], [6.687, 7.263, 0.813], [5.178, 0.515, 10.722], [1.256, 10.731, 2.485], [5.078, 1.571, 2.374], [10.007, 7.597, 6.431], [8.99, 5.698, 1.519], [9.484, 7.971, 10.246], [9.913, 5.086, 6.199], [0.41, 4.071, 1.261], [2.58, 9.008, 8.133], [9.013, 10.369, 10.048], [4.778, 7.434, 9.804], [9.865, 10.276, 5.65], [3.959, 5.383, 0.307], [0.774, 3.493, 4.847], [6.789, 5.787, 9.444], [2.275, 7.212, 10.241], [1.452, 2.026, 6.972], [0.092, 9.641, 0.398], [0.561, 5.882, 4.237], [4.9, 1.919, 8.416], [6.476, 5.22, 2.638], [10.812, 9.152, 8.79], [5.852, 3.345, 4.037], [1.475, 9.17, 5.641], [3.482, 10.431, 1.661], [7.352, 1.034, 5.3], [0.038, 1.491, 0.736], [2.577, 7.564, 4.161], [7.126, 8.392, 9.261], [10.827, 8.236, 3.567], [6.293, 10.241, 1.954], [3.507, 3.313, 6.788], [6.771, 4.387, 7.155], [3.494, 5.433, 8.557]], "Si": [[4.978, 0.171, 1.465], [3.718, 9.664, 7.207], [4.468, 2.742, 3.32], [1.175, 7.169, 3.39], [3.581, 6.359, 9.921], [3.21, 4.908, 7.058], [6.967, 5.797, 7.785], [6.353, 7.268, 10.08], [0.548, 4.953, 5.533], [10.799, 0.035, 1.491], [7.297, 7.685, 4.633], [0.027, 3.001, 0.15], [5.708, 1.726, 9.8], [8.489, 0.499, 8.86]]}}, "run_times": ["melt and quench on the learned potential PET-MAD-S 1.6 (with VASP's single points, to correct its pressure), 6 runs (97 to 102 atoms): 5,633 to 8,562 s each on 4 vCPUs (AMD EPYC).", "r²SCAN+rVV10 relaxation in VASP, 6 runs (97 to 102 atoms): 373 to 1,084 s each on 16 vCPUs (AMD EPYC, Intel Xeon).", "r²SCAN response to a field in VASP, 4 runs (97 to 100 atoms): 844 to 1,570 s each on 16 vCPUs (Intel Xeon).", "r²SCAN response to a field in VASP (again, by damped steps, as the Born charges had missed their sum rule), 2 runs (97 to 100 atoms): 1,773 to 2,065 s each on 16 vCPUs (AMD EPYC).", "r²SCAN+rVV10 force constants in VASP, 4 runs (97 to 100 atoms): 592 to 846 s each on 16 vCPUs (AMD EPYC, Intel Xeon).", "r²SCAN+rVV10 elastic constants in VASP, 6 runs (97 to 102 atoms): 744 to 1,489 s each on 16 vCPUs (AMD EPYC, Intel Xeon).", "HSE06 levels in VASP, 4 runs (97 to 100 atoms): 164 to 469 s each on 16 vCPUs (AMD EPYC).", "r²SCAN optical spectrum in VASP, 4 runs (97 to 100 atoms): 510 to 711 s each on 16 vCPUs (AMD EPYC, Intel Xeon)."]}